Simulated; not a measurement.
{"formula": "MgAl2", "space_group": "P6_3/mmc", "property": "relaxed structure and formation energy", "method": {"name": "r²SCAN", "program": "dft", "known_error": "On alloys and other crystals with few anions or none in our tests, it missed measured formation enthalpies by 0.05 eV per atom and volumes by 1.5% on average. Its competing phases and elements may have used any of our builds. Put on one zero, their energies agreed within 0.13 meV per atom in nine of ten, but about one magnetic run in fifty ended in another state."}, "notes": ["A learned potential took the relaxation's first steps, and DFT finished it. No distortion of lower symmetry was looked for, except any that an order of spins or orbitals brings, so the crystal may be unstable against one.", "The hull is built from a list of measured and predicted phases of these elements, in the same method. Most of those were relaxed by a learned potential and then loosely by DFT, which in a few left the potential's cell as it was.", "The states at the Fermi level are averaged over about 0.1 eV.", "A label such as Mg1 counts that element's sites, in the structure's order.", "The formation energy is relative to hcp Mg and fcc Al."], "caution": "Some of these results are doubtful; see the notes after them.", "values": {"formation_energy_eV_per_atom": -0.013, "energy_above_hull_meV_per_atom": 0, "cohesive_energy_eV_per_atom": 2.98, "band_gap_eV": 0.0, "states_at_fermi_level_per_eV_per_atom": 0.35, "unenhanced_sommerfeld_coefficient_mJ_per_K2_per_mol_of_atoms": 0.83, "density_g_per_cm3": 2.36, "volume_Å3_per_atom": 18.37, "magnetic_order": "none", "dimensions_of_bonding": 3, "is_polar": false, "nearest_neighbours_Å": {"Al–Al": 2.64, "Mg–Al": 3.14}, "neighbours": {"Mg1": "12 Al (3 at 3.14, 6 at 3.15 and 3 at 3.18 Å) and 4 Mg (1 at 3.22 and 3 at 3.32 Å)", "Mg2": "12 Al (3 at 3.14, 6 at 3.15 and 3 at 3.17 Å) and 4 Mg (1 at 3.25 and 3 at 3.32 Å)", "Al1": "6 Al (3 at 2.68 and 3 at 2.70 Å) and 6 Mg (3 at 3.17 and 3 at 3.18 Å) [icosahedron]", "Al2": "6 Al at 2.70 Å and 6 Mg (2 at 3.14 and 4 at 3.15 Å) [icosahedron]", "Al3": "6 Al (2 at 2.64, 2 at 2.68 and 2 at 2.77 Å) and 6 Mg (2 at 3.14 and 4 at 3.15 Å) [icosahedron]"}, "lowest_mixture_of_other_formulas": [{"formula": "Mg3Al2", "space_group": "P4_132", "share_of_atoms": 0.556, "formation_energy_eV_per_atom": -0.018, "structure_is_from": "OQMD"}, {"formula": "Al", "share_of_atoms": 0.444}], "energy_above_that_mixture_meV_per_atom": -3}, "structure": {"cell": {"a": 5.406, "c": 17.423}, "sites": [["Mg", "4e", 0, 0, 0.0923], ["Mg", "4f", "1/3", "2/3", 0.1567], ["Al", "4f", "1/3", "2/3", 0.6264], ["Al", "6g", 0.5, 0, 0], ["Al", "6h", 0.8373, 0.6746, 0.25]], "relaxed_in": "r²SCAN", "before_relaxation": {"source": "a calculated one from the Open Quantum Materials Database", "space_group": "P6_3/mmc", "cell": {"a": 5.446, "c": 17.574}, "sites": [["Mg", "4e", 0, 0, 0.0925], ["Mg", "4f", "1/3", "2/3", 0.1565], ["Al", "4f", "1/3", "2/3", 0.6266], ["Al", "6g", 0.5, 0, 0], ["Al", "6h", 0.8375, 0.675, 0.25]]}}, "notes_on_the_results": {"notes": ["Another structure of this formula, one built by analogy with a form of CaAl₂, in space group Fd-3m, lies 5 meV per atom above the crystal, which counts as a tie, and has nearly the same volume.", "No lower state came from starting with parallel or opposed spins."]}, "run_times": {"relaxation_and_ground_state": ["The learned potential PET-MAD, first guess at the structure, which DFT may not use (24 atoms): 10 s on 4 vCPUs (AMD EPYC).", "r²SCAN single point, 3 runs (24 atoms): from 13 s (98 k-points, light settings) to 29 s (96 k-points, light settings) on 4 vCPUs (Intel Xeon), summing to 66 s.", "r²SCAN single point, 10 runs (spin-polarised, light settings): from 5 s (24 atoms, 98 k-points) to 46 s (48 atoms, 48 k-points) on 16 vCPUs, summing to 1.9 min.", "r²SCAN relaxation, 2 runs (24 atoms): 5 s (147 k-points, 5 steps) and 11 s (243 k-points, 4 steps) on 16 vCPUs (AMD EPYC).", "r²SCAN single point with band energies (24 atoms, 192 k-points, bands at 57 k-points): 13 s on 16 vCPUs (Intel Xeon).", "Together these used 44 vCPU-minutes."]}}